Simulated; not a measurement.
{"formula": "Cu2B2SeS3", "space_group": "C2", "property": "effective masses", "method": {"name": "r²SCAN without spin–orbit coupling or phonons, as the bare bands' conductivity masses, averaged over each edge's carriers at 300 K", "program": "The DFT code and BoltzTraP2 26.3.1", "known_error": "In our tests against HSE06 with spin–orbit coupling, r²SCAN's mean masses were 8% off for the electrons of 12 semiconductors and 13% off for the holes of nine, which were mostly too light."}, "notes": ["A carrier's mass is the harmonic mean over directions.", "The distance to the next band is the least at one k-point, among the states within 0.1 eV of the edge.", "The remaining notes are on the crystal's structure and ground state.", "r²SCAN puts Cu's and Ag's filled d levels too high, so such a compound's gap is typically 0.6 to 1.1 eV too narrow, and can close."], "values": {"electron_mass_mₑ": 0.45, "electron_masses_by_direction_mₑ": {"at 3° from c": 0.37, "along b": 0.38, "at 3° from the normal to the bc plane": 0.73}, "electron_density_of_states_mass_mₑ": 0.47, "effective_density_of_conduction_states_at_300_K_per_cm3": 8e+18, "conduction_bottom_at": "Γ", "distance_to_the_next_conduction_band_eV": 1.13, "hole_mass_mₑ": 0.67, "hole_masses_by_direction_mₑ": {"at 18° from the normal to the ab plane": 0.35, "along b": 0.78, "at 18° from a": 2.9}, "hole_density_of_states_mass_mₑ": 0.84, "effective_density_of_valence_states_at_300_K_per_cm3": 1.9e+19, "valence_top_at": "Γ", "distance_to_the_next_valence_band_eV": 0.22}, "structure": {"cell": {"a": 10.437, "b": 5.014, "c": 5.115, "beta": 118.37}, "sites": [["Cu", "4c", 0.1335, 0, 0.8729], ["B", "4c", 0.1284, 0.5226, 0.388], ["Se", "2a", 0, 0.3104, 0], ["S", "2b", 0, 0.7169, 0.5], ["S", "4c", 0.2499, 0.7674, 0.3059]], "relaxed_in": "r²SCAN", "starting_structure": "a calculated one from the Open Quantum Materials Database"}, "ground_state": {"method": "r²SCAN", "program": "dft", "energy_above_hull_meV_per_atom": 21, "magnetic_order": "none"}, "run_times": {"this_property": ["r²SCAN single point with band energies (8 atoms, 75 k-points, bands at 121 k-points): 12 s on 4 vCPUs (AMD EPYC).", "r²SCAN single point with band energies, 4 runs (8 atoms, 75 k-points): from 6 s (bands at 289 k-points) to 12 s (bands at 265 k-points) on 16 vCPUs, summing to 37 s.", "BoltzTraP2, band interpolation and Boltzmann transport (8 atoms, 4 bands, 643 irreducible k-points): 8 s on 4 vCPUs (Intel Xeon).", "Together these used 11 vCPU-minutes."]}}